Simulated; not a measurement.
{"formula": "In2ThCl6", "space_group": "P2_1/c", "property": "Bader charges", "method": {"name": "r²SCAN+rVV10, with Bader's analysis of the density", "program": "our DFT code", "known_error": "In our tests on over 100 crystals, our DFT code's and VASP's mean charges of an element differed by 0.01 e in the median, and by about 0.3 e at most, in perchlorates, where our DFT code's match a calculation with all the electrons."}, "notes": ["A Bader charge is not an oxidation state: in a salt it's usually smaller, and in an alloy it also counts how the atoms share the space.", "Our own script averages the atoms' charges, and gives any maximum of the density on a bond between two like atoms of a non-metal or metalloid to those atoms.", "The values leave out spin–orbit coupling.", "The remaining notes are on the crystal's structure and ground state.", "The gap of a halide in r²SCAN+rVV10 is typically 25 to 35% too narrow, by our tests."], "caution": "The crystal's structure or ground state is in some doubt; see the notes after the results.", "values": {"mean_charges_e": {"In": 0.82, "Th": 2.6, "Cl": -0.71}, "mean_basin_volumes_Å3": {"In": 30.2, "Th": 19.8, "Cl": 33.6}}, "structure": {"cell": {"a": 7.056, "b": 8.368, "c": 11.675, "beta": 123.93}, "sites": [["In", "4e", 0.2699, 0.0889, 0.7424], ["Th", "2a", 0, 0, 0], ["Cl", "4e", 0.1497, 0.0379, 0.2662], ["Cl", "4e", 0.2292, 0.7768, 0.5604], ["Cl", "4e", 0.3662, 0.1584, 0.0409]], "relaxed_in": "r²SCAN+rVV10", "starting_structure": "a calculated one from the Alexandria database"}, "ground_state": {"method": "r²SCAN+rVV10", "program": "our DFT code", "energy_above_hull_meV_per_atom": 61, "magnetic_order": "none"}, "notes_on_the_results": {"notes": ["The remaining notes are on the crystal's structure and ground state.", "The crystal's relaxation moved far from the starting structure.", "The crystal lies 61 meV per atom above another structure of this formula, one built by analogy with a form of In₂ThBr₆, in space group C2/c."]}, "run_times": {"this_property": ["Our DFT code, r²SCAN+rVV10 single point with Bader charges (18 atoms, 72 k-points): 10 s on 16 vCPUs (AMD EPYC)."]}}